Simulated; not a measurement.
{"formula": "ZnBeS2", "space_group": "Pmn2_1", "property": "Seebeck coefficient against doping and temperature", "of": {"carriers": "holes"}, "method": {"name": "Boltzmann equation at a constant relaxation time, on HSE06's bands with spin–orbit coupling, as our own script fitted them to its levels and r²SCAN's", "program": "The DFT code and BoltzTraP2 26.3.1", "known_error": "In our only tests with gaps over 1 eV in r²SCAN, on three oxides and TiCoSb, whose gaps reach 2.2 eV, it fell short of all 14 measured coefficients, typically by a third."}, "notes": ["BoltzTraP2 interpolated the bands from 333 k-points that symmetry leaves distinct, and misses further points near the edges by about 1 meV.", "Each mass is that of one parabolic band with as many holes and the same conductivity or Seebeck coefficient.", "While one sign of carrier conducts, the coefficient depends on how the relaxation time changes with energy, and not on its length. The second set of values has scattering in proportion to the density of states, which in doped crystals missed measurements by more, nearly always falling short, and sometimes had the wrong sign.", "Doping only moves the Fermi level in the static crystal's bands, which is crude at 10²¹ per cm³. Phonon drag and polarons are left out, and whether the crystal can be so doped or so heated isn't calculated.", "The remaining notes are on the crystal's structure and ground state.", "The gap in r²SCAN is typically 20 to 30% too narrow, by our tests."], "caution": "Some of these results are doubtful; see the notes after them.", "structure": {"cell": {"a": 3.614, "b": 7.277, "c": 5.126}, "sites": [["Zn", "2a", 0, 0.1368, 0], ["Be", "2a", 0, 0.6152, 0.0033], ["S", "2a", 0, 0.393, 0.2715], ["S", "2a", 0, 0.859, 0.2216]], "relaxed_in": "r²SCAN", "starting_structure": "a calculated one from the Alexandria database"}, "values": {"net_doping_per_cm3": [1e+18, 1e+19, 1e+20, 1e+21], "seebeck_coefficient_microvolt_per_K": {"300 K": [542, 344, 150, 41], "600 K": [612, 414, 219, 82], "900 K": [667, 469, 274, 122]}, "seebeck_coefficient_with_scattering_by_density_of_states_microvolt_per_K": {"300 K": [524, 327, 136, 4], "600 K": [584, 385, 188, 25], "900 K": [620, 422, 224, 54]}, "seebeck_coefficient_by_axis_microvolt_per_K": {"a": {"300 K": [542, 343, 148, 26], "600 K": [605, 406, 210, 57], "900 K": [649, 451, 254, 92]}, "b": {"300 K": [696, 507, 355, 135], "600 K": [907, 708, 497, 199], "900 K": [895, 696, 489, 232]}, "c": {"300 K": [544, 346, 152, 53], "600 K": [622, 424, 231, 99], "900 K": [685, 487, 294, 139]}}, "conductivity_over_relaxation_time_1e18_per_ohm_m_s": {"300 K": [0.042, 0.42, 4.1, 29], "600 K": [0.038, 0.38, 3.7, 29], "900 K": [0.034, 0.34, 3.3, 28]}, "conductivity_over_relaxation_time_by_axis_1e18_per_ohm_m_s": {"a": {"300 K": [0.099, 0.99, 9.5, 57], "600 K": [0.087, 0.86, 8.3, 55], "900 K": [0.074, 0.74, 7.1, 51]}, "b": {"300 K": [0.00015, 0.0016, 0.02, 6.0], "600 K": [0.0012, 0.012, 0.15, 7.9], "900 K": [0.0038, 0.038, 0.43, 10]}, "c": {"300 K": [0.027, 0.27, 2.6, 24], "600 K": [0.026, 0.26, 2.5, 24], "900 K": [0.025, 0.25, 2.5, 24]}}, "fermi_level_below_the_valence_band_top_eV": {"300 K": [-0.11, -0.05, 0.03, 0.25], "600 K": [-0.26, -0.14, -0.01, 0.23], "900 K": [-0.43, -0.25, -0.06, 0.21]}, "conductivity_mass_in_electron_masses": {"300 K": [0.67, 0.67, 0.69, 0.97], "600 K": [0.74, 0.75, 0.77, 0.98], "900 K": [0.82, 0.82, 0.84, 1.0]}, "seebeck_mass_in_electron_masses": {"300 K": [1.5, 1.4, 1.3, 1.4], "600 K": [1.3, 1.2, 1.2, 1.4], "900 K": [1.3, 1.3, 1.3, 1.5]}, "highest_power_factor_over_relaxation_time_1e10_W_per_m_K2_s": {"300 K": 9.2, "600 K": 19, "900 K": 42}, "doping_at_that_power_factor_per_cm3": {"300 K": 8e+19, "600 K": 1e+21, "900 K": 1e+21}, "seebeck_coefficient_at_that_power_factor_microvolt_per_K": {"300 K": 172, "600 K": 82, "900 K": 122}, "with_a_coefficient_of_at_least_100_microvolt_per_K": {"highest_power_factor_over_relaxation_time_1e10_W_per_m_K2_s": {"600 K": 19}, "doping_at_that_power_factor_per_cm3": {"600 K": 2e+20}, "seebeck_coefficient_at_that_power_factor_microvolt_per_K": {"600 K": 161}}, "gap_of_these_bands_eV": 3.89}, "ground_state": {"method": "r²SCAN", "program": "dft", "energy_above_hull_meV_per_atom": 25, "magnetic_order": "none"}, "notes_on_the_results": {"notes": ["The bands are r²SCAN's, corrected by a fit to HSE06's own levels at 64 k-points. Near the edges the fit misses a point that is left out of it by about 1 meV, on average.", "The bands have a gap of 3.89 eV, against a gap of 3.30 eV in r²SCAN with spin–orbit coupling.", "Within 0.3 eV of their top, the valence bands have maxima at Γ (one valley), at Γ (one valley, 0.18 eV lower) and at Γ (one valley, 0.25 eV lower).", "The values without an axis are for grains of all orientations side by side. It can conduct under 5% as well along b as it does at best, so the coefficient there is of little use.", "The highest power factor is sought among the dopings of 10¹⁷ to 10²¹ per cm³ that give the coefficient the carriers' own sign, and leave the Fermi level within 0.5 eV of the gap. At 600 and 900 K it is still rising at one of those limits. At 600 K its coefficient is under 100 μV/K in size, so the carriers' own conduction of heat would leave a poor thermoelectric."]}, "run_times": {"this_property": ["r²SCAN+SOC single point with band energies, 3 runs (8 atoms, 80 k-points): from 12 s (bands at 60 k-points) to 30 s (bands at 152 k-points) on 16 vCPUs (Intel Xeon), summing to 55 s.", "r²SCAN+SOC single point with band energies, 2 runs (8 atoms, 80 k-points, bands at 16 k-points): 24 to 25 s each on 4 vCPUs (Intel Xeon).", "Gaussian-process model of a hybrid's correction to the bands, 3 runs: 1 to 2 s each on 4 vCPUs (AMD EPYC), summing to 4 s.", "HSE06+SOC single point with band energies, 2 runs (8 atoms, 54 k-points, light settings): 74 s (bands at 20 k-points) and 93 s (bands at 28 k-points) on 16 vCPUs (Intel Xeon).", "BoltzTraP2, band interpolation and Boltzmann transport (8 atoms, 12 bands, 333 irreducible k-points): 5 s on 4 vCPUs (AMD EPYC).", "BoltzTraP2, band interpolation and search for valleys (8 atoms, 12 bands, 333 irreducible k-points): 3 s on 4 vCPUs (AMD EPYC).", "Together these used 63 vCPU-minutes."]}}